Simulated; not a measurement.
{"formula": "Sc2Ti3Si4", "space_group": "P2_1/c", "property": "Bader charges", "method": {"name": "r²SCAN, with Bader's analysis of the density", "program": "our DFT code", "known_error": "In our tests on over 100 crystals, our DFT code's and VASP's mean charges of an element differed by 0.01 e in the median, and by about 0.3 e at most, in perchlorates, where our DFT code's match a calculation with all the electrons."}, "notes": ["A Bader charge is not an oxidation state: in a salt it's usually smaller, and in an alloy it also counts how the atoms share the space.", "Our own script averages the atoms' charges, and gives any maximum of the density on a bond between two like atoms of a non-metal or metalloid to those atoms.", "Electrons between the atoms, as in an electride, count as an atom's unless the density has a maximum there."], "values": {"mean_charges_e": {"Sc": 1.51, "Ti": 1.2, "Si": -1.65}, "mean_basin_volumes_Å3": {"Sc": 11.3, "Ti": 11.1, "Si": 23.0}}, "structure": {"cell": {"a": 6.86, "b": 6.848, "c": 6.65, "beta": 108.85}, "sites": [["Sc", "4e", 0.3095, 0.1704, 0.4326], ["Ti", "2a", 0, 0, 0], ["Ti", "4e", 0.2461, 0.6802, 0.2521], ["Si", "4e", 0.0098, 0.1252, 0.6311], ["Si", "4e", 0.4194, 0.5336, 0.6358]], "relaxed_in": "r²SCAN", "starting_structure": "a calculated one from the Alexandria database"}, "ground_state": {"method": "r²SCAN", "program": "our DFT code", "energy_above_hull_meV_per_atom": 0, "magnetic_order": "none"}, "run_times": {"this_property": ["Our DFT code, r²SCAN single point with Bader charges (18 atoms, 336 k-points): 25 s on 16 vCPUs (AMD EPYC)."]}}